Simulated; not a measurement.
{"series": "Exchange of hydroxide, oxide or water for H₄SiO₄, to give M(IV) with 2 × silicate, at a net charge of +2", "what_changes": "the element M", "about": "These values are gathered from the members' own records, and the series may have further members that aren't given here. A pair of members is compared in the methods that have both. The methods disagree on it if two put it in opposite orders, each by more than any stated margin, and it's otherwise too close to tell if one is within that margin. Signs are counted likewise. A percentage is null where the mean size is within the margin. Agreement between methods doesn't show that they're right.", "quantities": [{"quantity": "log₁₀ K of exchange, with 12 outer waters", "methods_and_checks": ["Single points in def2-TZVPD and SMD water, with any CCSD(T) in a local approximation (DLPNO) and near its basis limit, on B3LYP-D4's structures and vibrations of the lowest forms that a learned potential proposed, at 25 °C. Any CCSD(T) has ωB97M-V's outer waters. All methods share their arrangements, which scatter by about 6 kJ/mol a solute, so small differences between members may be chance. We found too few measured constants of this sort to check it. As a rough guide, this is the check of our binding constants. Against 553 binding constants that were measured, or follow from measured constants, ωB97M-V's values with 12 outer waters were 2.5 powers of ten off on average (50% of their mean size), with a mean error of +1.8."], "members": [{"member": "Ti", "note": "[Ti(H₃SiO₄)(OH)(H₂O)₄]²⁺ + H₄SiO₄ ⇌ [Ti(H₃SiO₄)₂(H₂O)₄]²⁺ + H₂O.", "ωB97M-V": -2.0, "PBE0-D3(BJ)": -2.2, "r²SCAN-D4": -3.3}, {"member": "Zr", "note": "[Zr(H₃SiO₄)(OH)(H₂O)₆]²⁺ + H₄SiO₄ ⇌ [Zr(H₃SiO₄)₂(H₂O)₆]²⁺ + H₂O.", "ωB97M-V": 2.8, "PBE0-D3(BJ)": 1.9, "r²SCAN-D4": 1.2}, {"member": "Hf", "note": "[Hf(H₃SiO₄)(OH)(H₂O)₅]²⁺ + H₄SiO₄ ⇌ [Hf(H₃SiO₄)₂(H₂O)₆]²⁺.", "ωB97M-V": 3.3, "PBE0-D3(BJ)": 0.4, "r²SCAN-D4": 0.7}], "agreement": {"margin": 0.5, "all methods": {"on_each_member's_sign": {"agree": 2, "disagree": 0, "too_close_to_tell": 1}, "on_each_pair's_order": {"agree": 2, "disagree": 0, "too_close_to_tell": 1}}, "PBE0-D3(BJ) against ωB97M-V": {"on_each_member's_sign": {"agree": 2, "disagree": 0, "too_close_to_tell": 1}, "on_each_pair's_order": {"agree": 2, "disagree": 0, "too_close_to_tell": 1}, "mean_difference": -1.33, "mean_absolute_difference_as_percent_of_the_mean_size": 49.4, "mean_absolute_difference_in_changes_between_members_as_percent_of_their_mean_size": 50.9}, "r²SCAN-D4 against ωB97M-V": {"on_each_member's_sign": {"agree": 3, "disagree": 0}, "on_each_pair's_order": {"agree": 2, "disagree": 0, "too_close_to_tell": 1}, "mean_difference": -1.83, "mean_absolute_difference_as_percent_of_the_mean_size": 67.9, "mean_absolute_difference_in_changes_between_members_as_percent_of_their_mean_size": 24.5}}}, {"quantity": "log₁₀ K of exchange, with no outer waters", "methods_and_checks": ["Single points in def2-TZVPD and SMD water, with any CCSD(T) in a local approximation (DLPNO) and near its basis limit, on B3LYP-D4's structures and vibrations of the lowest forms that a learned potential proposed, at 25 °C. Each species' form was chosen by ωB97M-V, allowing for outer waters, and so needn't be its lowest without them, or in another method. We found too few measured constants of this sort to check it. As a rough guide, this is the check of our binding constants. Against 553 binding constants that were measured, or follow from measured constants, ωB97M-V's values with no outer waters were 9.3 powers of ten off on average (185% of their mean size), with a mean error of +9.3."], "members": [{"member": "Ti", "note": "[Ti(H₃SiO₄)(OH)(H₂O)₄]²⁺ + H₄SiO₄ ⇌ [Ti(H₃SiO₄)₂(H₂O)₄]²⁺ + H₂O.", "ωB97M-V": -0.4, "PBE0-D3(BJ)": 0.4, "r²SCAN-D4": 0.0, "LC-ωPBE-D3(BJ)": 0.2}, {"member": "Zr", "note": "[Zr(H₃SiO₄)(OH)(H₂O)₆]²⁺ + H₄SiO₄ ⇌ [Zr(H₃SiO₄)₂(H₂O)₆]²⁺ + H₂O.", "ωB97M-V": 3.2, "PBE0-D3(BJ)": 3.6, "r²SCAN-D4": 3.0, "LC-ωPBE-D3(BJ)": 3.8}, {"member": "Hf", "note": "[Hf(H₃SiO₄)(OH)(H₂O)₅]²⁺ + H₄SiO₄ ⇌ [Hf(H₃SiO₄)₂(H₂O)₆]²⁺.", "ωB97M-V": 1.1, "PBE0-D3(BJ)": 0.1, "r²SCAN-D4": 0.9, "LC-ωPBE-D3(BJ)": 0.6}], "agreement": {"margin": 0.5, "all methods": {"on_each_member's_sign": {"agree": 1, "disagree": 0, "too_close_to_tell": 2}, "on_each_pair's_order": {"agree": 2, "disagree": 0, "too_close_to_tell": 1}}, "PBE0-D3(BJ) against ωB97M-V": {"on_each_member's_sign": {"agree": 1, "disagree": 0, "too_close_to_tell": 2}, "on_each_pair's_order": {"agree": 2, "disagree": 0, "too_close_to_tell": 1}, "mean_difference": 0.0667, "mean_absolute_difference_as_percent_of_the_mean_size": 46.8, "mean_absolute_difference_in_changes_between_members_as_percent_of_their_mean_size": 50.0}, "r²SCAN-D4 against ωB97M-V": {"on_each_member's_sign": {"agree": 2, "disagree": 0, "too_close_to_tell": 1}, "on_each_pair's_order": {"agree": 3, "disagree": 0}, "mean_difference": 0.0, "mean_absolute_difference_as_percent_of_the_mean_size": 17.0, "mean_absolute_difference_in_changes_between_members_as_percent_of_their_mean_size": 16.7}, "LC-ωPBE-D3(BJ) against ωB97M-V": {"on_each_member's_sign": {"agree": 2, "disagree": 0, "too_close_to_tell": 1}, "on_each_pair's_order": {"agree": 2, "disagree": 0, "too_close_to_tell": 1}, "mean_difference": 0.233, "mean_absolute_difference_as_percent_of_the_mean_size": 36.2, "mean_absolute_difference_in_changes_between_members_as_percent_of_their_mean_size": 30.6}}}, {"quantity": "the product's shortest bond from the centre to that ligand, in Å", "methods_and_checks": ["B3LYP-D4 in C-PCM water, with no outer waters. Each species' form was chosen by ωB97M-V, allowing for outer waters, and so needn't be its lowest without them, or in another method."], "members": [{"member": "Ti", "note": "In [Ti(H₃SiO₄)₂(H₂O)₄]²⁺.", "B3LYP-D4": 1.785}, {"member": "Zr", "note": "In [Zr(H₃SiO₄)₂(H₂O)₆]²⁺.", "B3LYP-D4": 1.998}, {"member": "Hf", "note": "In [Hf(H₃SiO₄)₂(H₂O)₆]²⁺.", "B3LYP-D4": 2.017}]}]}